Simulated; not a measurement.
{"formula": "Ca2Pd4As3", "space_group": "I-4m2", "property": "electric field gradients and quadrupole couplings", "method": {"name": "r²SCAN", "program": "dft", "known_error": "In our tests on 74 crystals, 83 quadrupole couplings of various elements lay typically 10% from the measured ones, and within 25% four times in five, though small ones can be far off."}, "notes": ["The gradients are for atoms at rest. Vzz is the tensor's principal value of largest size. A coupling is the size of eQVzz/h, for the isotope's tabulated quadrupole moment Q (Stone, IAEA, INDC(NDS)-0833, 2021). A site's number counts its element's sites in the structure's order."], "caution": "Some of these results are doubtful; see the notes after them.", "values": {"sites": {"Ca": {"Vzz_1e21_V_per_m2": 0.54, "asymmetry": 0.27, "isotope": "43Ca", "quadrupole_coupling_size_MHz": 0.537, "highest_NQR_line_MHz": 0.114}, "Pd1": {"Vzz_1e21_V_per_m2": null}, "Pd2": {"Vzz_1e21_V_per_m2": null}, "As1": {"Vzz_1e21_V_per_m2": 5.55, "asymmetry": 0.0, "Vzz_axis": "along c", "isotope": "75As", "quadrupole_coupling_size_MHz": 41.7, "highest_NQR_line_MHz": 20.9}, "As2": {"Vzz_1e21_V_per_m2": 3.6, "asymmetry": 0.33, "Vzz_axis": "along c (towards a neighbouring Pd)", "isotope": "75As", "quadrupole_coupling_size_MHz": 27.1, "highest_NQR_line_MHz": 13.8}}}, "structure": {"cell": {"a": 4.226, "c": 19.886}, "sites": [["Ca", "4e", 0, 0, 0.1278], ["Pd", "4e", 0, 0, 0.3049], ["Pd", "4f", 0, 0.5, 0.0006], ["As", "2c", 0, 0.5, 0.25], ["As", "4e", 0, 0, 0.426]], "relaxed_in": "r²SCAN", "starting_structure": "a calculated one, made by putting other elements into a structure from the Materials Project or the Crystallography Open Database and relaxing it with the learned potential PET-OMat"}, "ground_state": {"method": "r²SCAN", "program": "dft", "energy_above_hull_meV_per_atom": 9, "magnetic_order": "none"}, "notes_on_the_results": {"notes": ["In 10²¹ V/m², Vzz comes out as +8.21 (asymmetry 0.44) at Pd1 and +5.09 (asymmetry 0.45) at Pd2. That isn't given as a value, since it's what is left of large parts that cancel, on which our codes have disagreed.", "By Löwdin's projections, As1's p orbital along the axis of Vzz holds 1.25 electrons, and the two across it 1.31 each on average; As2's p orbital along the axis of Vzz holds 1.18 electrons, and the two across it 1.30 each on average. These counts move charge from anions to cations, so they compare only between sites with like neighbours, and to about 0.03 electron. In our tests an imbalance of under 0.2 electron followed the gradient poorly.", "At Ca, a coarser mesh of k-points may change the gradient by up to a quarter, or by 0.04 × 10²¹ V/m² where it is small."]}, "run_times": {"this_property": ["r²SCAN single point with electric field gradients (9 atoms, 2,352 k-points): 23 s on 16 vCPUs (AMD EPYC).", "r²SCAN single point with electric field gradients (9 atoms, 1,125 k-points): 53 s on 4 vCPUs (AMD EPYC).", "r²SCAN single point (9 atoms, 576 k-points): 43 s on 4 vCPUs (AMD EPYC).", "Together these used 13 vCPU-minutes."]}}